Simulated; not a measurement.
{"formula": "Tl2InBr5", "space_group": "I4mm", "property": "effective masses", "method": {"name": "r²SCAN+rVV10 without spin–orbit coupling or phonons, as the bare bands' conductivity masses, averaged over each edge's carriers at 300 K", "program": "The DFT code and BoltzTraP2 26.3.1", "known_error": "In our tests against HSE06 with spin–orbit coupling, r²SCAN's mean masses were 8% off for the electrons of 12 semiconductors and 13% off for the holes of nine, which were mostly too light."}, "notes": ["A carrier's mass is the harmonic mean over directions.", "The distance to the next band is the least at one k-point, among the states within 0.1 eV of the edge.", "Spin–orbit coupling on its heavy atoms can change the masses markedly.", "Coordinates of k are in the reciprocal axes of the conventional cell.", "The remaining notes are on the crystal's structure and ground state.", "Without spin–orbit coupling, the gap in r²SCAN+rVV10 of a halide of Tl or Pb is typically about 10% too narrow."], "caution": "The crystal's structure or ground state is in some doubt; see the notes after the results.", "structure": {"cell": {"a": 7.702, "c": 9.882}, "sites": [["Tl", "4b", 0, 0.5, 0], ["In", "2a", 0, 0, 0.2487], ["Br", "2a", 0, 0, 0.5022], ["Br", "8c", 0.2369, 0.2369, 0.198]], "relaxed_in": "r²SCAN+rVV10", "starting_structure": "a calculated one from the Alexandria database"}, "values": {"electron_mass_mₑ": 0.54, "electron_masses_by_direction_mₑ": {"in the ab plane": 0.49, "along c": 0.7}, "electron_density_of_states_mass_mₑ": 0.53, "effective_density_of_conduction_states_at_300_K_per_cm3": 9.8e+18, "conduction_bottom_at": "Γ", "distance_to_the_next_conduction_band_eV": 2.05, "hole_mass_mₑ": 2.7, "hole_masses_by_direction_mₑ": {"in the ab plane": 2.5, "along c": 3.3}, "hole_density_of_states_mass_mₑ": 8.4, "effective_density_of_valence_states_at_300_K_per_cm3": 6.1e+20, "valence_top_at": "near k = (0.32, 0, 0)", "distance_to_the_next_valence_band_eV": 0.0}, "ground_state": {"method": "r²SCAN+rVV10", "program": "dft", "energy_above_hull_meV_per_atom": 76, "magnetic_order": "none"}, "notes_on_the_results": {"notes": ["The remaining notes are on the crystal's structure and ground state.", "The crystal's relaxation moved far from the starting structure."]}, "run_times": {"this_property": ["r²SCAN+rVV10 single point with band energies, 3 runs (8 atoms, 3×3×3 k-mesh): from 11 s (bands at 1 k-point) to 22 s (bands at 27 k-points) on 4 vCPUs (Intel Xeon), summing to 45 s.", "r²SCAN+rVV10 single point with band energies, 4 runs (8 atoms, 3×3×3 k-mesh): from 16 s to 28 s (both of those: bands at 320 k-points) on 16 vCPUs (Intel Xeon), summing to 84 s.", "BoltzTraP2, band interpolation and Boltzmann transport (8 atoms, 5 bands, 460 irreducible k-points): 10 s on 4 vCPUs (AMD EPYC).", "Together these used 26 vCPU-minutes."]}}